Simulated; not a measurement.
{"film": "Mo", "face": "Mo(321)", "precursor": "Mo(N(CH3)2)4", "co_reactants": ["O3"], "about": "A calculated cycle of thermal atomic layer deposition (ALD), in growth on one face of the film itself, so it says nothing of nucleation on another material. Its values are calculated, and use a measurement only where they say so. The precursor and the process may never have been tried, and volatility wasn't calculated. * marks an adsorbed species, (g) a gas and (s) a solid. Formulas show which atoms are joined, and no multiple bonds.", "caveat": "In rev-vdW-DF2's tests of this slab with Cl, CO and an adatom, a finer k-mesh than the energies' moved an energy of adsorption by up to 0.02 eV (0.9%), a wider cell (where the site was the same) by 0.010 eV (0.5%), and more held layers by 0.007 eV (0.4%), where the percentages are of those energies' mean size.", "series": ["Thermal ALD on Mo(321) with O3, in which the metal's precursor changes", "Thermal ALD on Mo(321) from Mo(N(CH3)2)4, in which the co-reactant changes", "Thermal ALD from Mo(N(CH3)2)4 and O3, in which the film or its face changes"], "conditions": "Mo(N(CH3)2)4 at 10 Pa for 2 s, then O3 at 100 Pa for 10 s, each followed by 5 s in vacuum.", "method": {"slab": "The slab was cut from the crystal at rev-vdW-DF2's lattice (a = 3.149 Å), and is 8.2 Å thick, with its lowest 45% of atoms held. It has narrow (110) terraces, between close-packed steps.", "dft": "Plane-wave PAW DFT in our DFT code. Each adsorbed fragment and each step was calculated alone on a slab about 11 to 14 Å wide. Learned potentials proposed poses and paths, and rev-vdW-DF2 gave the structures and the adsorbates' harmonic vibrations. r²SCAN+rVV10, optB88-vdW and RPBE are single points on those. optB88-vdW is close kin to rev-vdW-DF2, so their agreement shows little. RPBE has no dispersion, and can leave a molecule unbound on those structures, which acts as a false barrier to its landing, so its kinetics means little for bulky precursors.", "network": "The steps were listed by rule: the loss of each ligand, the scissions of small fragments, chosen transfers of H and of ligands, and the ways to volatile products. A step outside that list may be faster. A metal complex or silane that any of our cycles doses is taken only in the pose in which it lands, even where a step makes it on the face. Some have a form that is lower by 0.2 to about 2 eV, so such a step can be far too slow. A larger ligand breaks down only by the one or two routes that a rough search with the learned potential PET-MAD found easiest, and takes H in one order. That choice matters: for one Ru precursor, adding other cycles' carbon fragments cut the growth 7 to 600 times, and the precursor's own deposition thousands of times.", "rates": "Harmonic transition-state theory, on the adsorbates' own modes less a saddle's lowest, with those under 50 cm⁻¹ raised to that, and ideal gases with their full entropy. There's no tunnelling, and equivalent paths count once. Diffusion and a molecule's landing in its adsorbed state are assumed to have no barrier. An atom joins or leaves a solid, with no barrier, as a bare adatom. On a flat face a lone one usually lies well above the solid, so the last ligand may leave more easily at a real step or island. A metal atom can also do so with one of the face's O, as at a kink, and in a further run with one halogen. Either can give etching, which may or may not be real. Where DFT's layers of a compound film's own elements, or of Al or Zn, gather into islands, atoms also pass straight between those and the solids, which can speed etching as well as growth, though a step's values are a lone adatom's. Other atoms first have to leave theirs.", "simulation": "Our own mean-field rate equations, with 15 sites a nm² and nothing fitted to measurements, ran from the clean face for up to 100 cycles. Residues can go on building up for thousands, so even a growth that isn't marked as still changing may later fall, or stop. By-products never return, one with a metal, Si or B but no C or H leaves no faster than its vapour pressure in that functional allows (where it isn't also a reactant, and the calculated solids and 100 Pa of O2 can make it up; RPBE's is often many powers of ten above the others', and can give false etching), and the face keeps its structure. In a cycle, residues stay on top and block the face, and a solid that their chemical potentials favour is only noted. The precursor was also run by itself, on the steps that all its cycles on this face share, and once more with its metal's carbides, nitrides, oxides and phosphides free to grow and one atomic layer of the film within reach. Any carbon of its own can also become graphite, with no barrier, in a third such run, and in no other. In those three its own O, and its N except on a nitride, are crowded as its other fragments are. No other solid has a surface of its own, so the model can miss the growth of an oxide that ends a real window. The cycles ended sooner only where they repeated exactly, or were very slow to integrate. Any others are marked as still changing if their deposit varied by over 5% plus 0.005 atoms a nm² in the last 30, unless they swing. A swing's mean can depend on the time steps. Bare foreign adatoms that are under 1e-20 a site name no solid, unless the face also holds islands of them, or bare carbon chains.", "crowding": "A fragment's binding weakens as in DFT's layers of it, or of one with the same two or more atoms other than H, and steeply beyond the densest, which a small cell can make too sharp for a large ligand. Any other, and NH3, is raised by the layer's spreading pressure times its van der Waals footprint, and if it's volatile by at most its binding. Any attraction in DFT's layers is left out, unless single atoms gather into islands. A gas with a calculated vapour pressure counts as volatile above 1e-4 Pa, a sharp switch that can itself start or stop the growth. Only this cycle's own layers lend their curves, so another cycle on this face may crowd the same fragment differently. A molecule that may lie on top of the layer takes almost no room, so one that evaporates slowly can pile up past a layer. A metal complex's saddle is raised as its reactants are, and any other by the mean of its two sides. There are no hydrogen bonds between unlike species, so NH3 and H2O are hindered too much. In 5678 of our rev-vdW-DF2 calculations of a fragment or a saddle in a layer of another, made after this rule was chosen, the mean rise was 0.52 eV, and 0.80 eV by this rule, whose mean error was 0.50 eV (77% of the rises' mean size). 40% of those layers were of O, CO, Cl or F, and 75% on pure metals. A full layer can jam, since a step's products need their whole size in it, which can give a false lack of growth. Growth can be very sensitive to those sizes: making one residue 7% smaller cut one cycle's a hundredfold, and giving fragments that differ only in H their own sizes, in place of one, moved some onsets by over 200 K, in several functionals alike. The model also assumes that H crowds only H, that bare metal atoms crowd only each other, that a co-reactant's own O, N, halogen, Si, B, Al or Zn species crowd only each other (but for O beside a halide or oxide precursor), and that all the rest crowd each other. In DFT's layers those groups do crowd each other. The assumption stands in for a real layer's defects and for reactions on top of it, so the groups' amounts can add up to more than a real face holds. One further run has a single group. Where a layer was calculated in two cells, and its lone fragment binds more strongly in the wider one than in the narrower, that gain is left out, as is any smaller repulsion."}, "checks_against_measurements": ["This model missed our pass mark against published processes (70% of each outcome right, and temperatures within 50 K, better than guessing their median and 75% in order). So did an earlier version, whose cases guided its changes. It ran at its own doses, on flat faces, and is fitted to no case, but wasn't built blind to any. Growth counted, self-limited or not, at any temperature that the paper tried, unless one foreign solid stayed favoured. The figures are rev-vdW-DF2's. Its new cases are too few for a pass. Of 6 processes that grew the metal, it grew it in 3, but all of those are just old cases with one more dose. In 6 that grew an oxide or a nitride, it grew no metal, but nothing else either. For 7 precursors, its temperatures of decomposition were a mean 219 K from the published ones (42% of the absolute temperature; +162 K with its sign), or 120 K (23%; +40 K) if their carbon can become graphite, against 85 K for guessing their median. Many of the published ones are only upper bounds, and one is disputed. On the old cases, which are no test of the changes, it grew the metal in 19 of the 24 that did (RPBE in 4, and rev-vdW-DF2 in 2 if every adsorbate crowds every other), and wrongly in 3 of the 11 that didn't. It was off by 78 K (16%; +58 K) in 18 lowest reported temperatures of growth, against 47 K for guessing, and by 267 K (50%; +255 K) in 8 of decomposition, or 126 K (24%; +37 K) with graphite, against 86 K. Temperatures outside 50 to 650 °C count as those ends, and without graphite 9 of the 15 precursors didn't decompose below 650 °C. Most of the processes that grew the metal burn the ligands of Ru, Rh or Ir, and none confirms the model's growth from a chloride, or of a silicide or an aluminide.", "The model also missed our pass mark on published processes for Co, Cu, Ni, Pt, W and four nitrides, with no silicide or aluminide among them. They were listed beforehand, but the model was then changed after runs on closely related cycles, and a few weren't calculated. In rev-vdW-DF2 it grew the metal in 13 of 15 that did (7 if every adsorbate crowds every other, and 4 in RPBE), though two of those were only a Cu precursor's own decomposition. The count stayed at 13 until more of nitrogen's steps were added, which made it 14, but that came after these results had been seen, so the gain is no test. It grew the metal in just 2 of 12 more that had been set aside as poorer tests. It grew a conducting nitride in 2 of 10 that did, and only from 450 °C. Of 28 that gave an oxide, another nitride or nothing, it wrongly grew the conductor in 11 (4 with that crowding), and nothing in 14. With O₂ or O₃ as the only co-reactant, all 12 processes of Co, Cu, Ni and W really gave oxides, but it gave the metal in 7. It was off by a mean 122 K (23% of the absolute temperature; +89 K with its sign) in 11 lowest reported temperatures of growth, most of all on the nitrides, against 79 K for guessing their median. In 11 temperatures of decomposition, many only bounds and none on Cu or Ni, it was off by 264 K (51%; +264 K), or 135 K (26%; +84 K) with graphite, against 66 K. Those figures count as 650 °C the 2 that didn't grow below that, and the 7 that didn't decompose (1 with graphite).", "Against the tabulated enthalpies of 26 whole reactions of 12 precursors (halides, carbonyls and RuO₄), for each molecule of precursor, the mean absolute error was 1.57 eV (47% of the mean size) in rev-vdW-DF2, 1.59 (47%) in r²SCAN+rVV10, 1.94 (57%) in optB88-vdW and 1.76 (52%) in RPBE. Every one was too far uphill in every method, so the methods' spread doesn't show this error. VASP repeated three of them in all but RPBE, and was a further 0.05 to 0.36 eV uphill (2% to 13% of the error). In rev-vdW-DF2, 93 differences between them of over 0.3 eV (5.1 on average) were 15% off, and 95% had the right sign. So rev-vdW-DF2 missed our pass mark (0.5 eV and 15%). For 3 that burn two precursors' ligands, the mean absolute error was 5.53 eV (8.9% of the mean size) in rev-vdW-DF2, 4.46 (7.1%) in r²SCAN+rVV10, 5.67 (9.1%) in optB88-vdW and 4.88 (7.8%) in RPBE. So rev-vdW-DF2 missed our pass mark (the same).", "Against 15 barriers of small molecules on Ru, Rh, Ir and NiAl, derived from measurements (three are those of functionals that match molecular beams, one of them RPBE), the mean absolute error was 0.41 eV (46% of the mean size) in rev-vdW-DF2, 0.50 (55%) in r²SCAN+rVV10, 0.35 (39%) in optB88-vdW and 0.16 (18%) in RPBE. On average rev-vdW-DF2 put the 7 from the gas 0.56 eV (77%) too low, the 5 splittings on the surface 0.29 eV (31%) too low and the 3 recombinations 0.28 eV (22%) too high. In rev-vdW-DF2, 29 differences between them of over 0.2 eV (0.87 on average) were 58% off, and 86% had the right sign. So rev-vdW-DF2 missed our pass mark (0.2 eV and 25%, with differences under 50% off and 85% right in sign). RPBE met it. Trends between faces are barely tested. No measured case had a halogen, a precursor or a large ligand, or was on Mo or a silicide.", "Against 9 binding energies of H, O and small molecules on Ru, Rh and Ir, derived from measurements, the mean absolute error was 0.33 eV (29% of the mean size) in rev-vdW-DF2, 0.49 (43%) in r²SCAN+rVV10, 0.33 (29%) in optB88-vdW and 0.29 (25%) in RPBE. In rev-vdW-DF2, all of them were too strong. RPBE's error is mostly that of NH₃ and two alkanes, which it binds too weakly or not at all. In rev-vdW-DF2, 7 differences between them of over 0.2 eV (0.61 on average) were 25% off, and 100% had the right sign. So rev-vdW-DF2 missed our pass mark (0.2 eV and 25%, with differences under 50% off and 85% right in sign). Trends between faces are barely tested. No measured case had a halogen, a precursor or a large ligand, or was on Mo or a compound."], "this_network": {"fragments": 72, "steps": {"with a saddle": 136, "with no saddle on their lowest proposed path": 4, "with an estimated top": 1, "dropped, since a fragment of theirs falls apart by itself": 1}, "layers": 17}, "how_steps_are_given": "Each functional's list is the reaction energy and the barrier (electronic, in eV), and log10 of the rate constant per second at 200, 300 and 400 °C. All are for the bare face, and count from reactants that lie apart, so crowding changes them. A rate is the constant times each reactant's coverage, and a landing's is for one site at its dose's pressure. The bonds and the prefactor are rev-vdW-DF2's, and the prefactor goes with the electronic barrier at 300 °C. The lists of fastest steps rank only scissions, chosen transfers and desorption, and not additions or most other reverse steps, which may be faster.", "cycle": {"simulation": "rev-vdW-DF2's at 375 °C", "outcome": "self-limited growth", "its last cycle's balance for each Mo atom, to two figures, without traces but with side reactions, which an endless supply of gas can make huge": "Mo(N(CH3)2)4(g) + 9.9e+06 O3(g) → Mo(s) + 0.13 CH3NCH2(g) + 6 CO2(g) + 1.7 CO(g) + 12 H2(g) + 1.9 N2(g) + 1.5e+07 O2(g)", "doubt": "For its gases to leave at 375 °C, the model's crowding has to weaken their binding: O2's by at least 1.5 eV. On a real face they may stay, or react in another way.", "route": "One closed route along that cycle's net flows, for one unit of Mo. Others run beside it, so its net reaction needn't be the balance.", "net": {"reaction": "Mo(N(CH3)2)4(g) + 16/3 O3(g) → Mo(s) + 8 CO2(g) + 12 H2(g) + 2 N2(g)", "electronic energy, and free energy at 200, 300 and 400 °C with each gas at 1 bar, in eV": {"rev-vdW-DF2": [-35.77, -47.3, -49.25, -51.23], "r²SCAN+rVV10": [-37.03, -48.57, -50.52, -52.49], "optB88-vdW": [-36.2, -47.73, -49.68, -51.65], "RPBE": [-37.23, -48.76, -50.71, -52.68]}, "agreement": "The functionals agree on the sign at 300 °C, where they differ by up to 1.46 eV, or 3% of its mean size.", "by_other_methods": {"about": "Enthalpy at 298 K, partly from measurement. The gases and the solid's free atoms are in each method, in Gaussians, with rev-vdW-DF2's vibrations. The atoms condense by their elements' measured enthalpies of sublimation (CRC Handbook, 2000), and a compound forms from its elements in rev-vdW-DF2. It has no spin–orbit coupling, whose lowering of a heavy atom would put deposition further downhill. No rate or simulation uses it. Against the tabulated enthalpies of 12 reductions of gaseous halides and oxides by H₂, the mean absolute error was 0.46 eV (20% of the mean size) in ωB97M-V, 0.55 (23%) in ωB97M(2) and 0.35 (15%) in CCSD(T). So ωB97M-V missed our pass mark (0.5 eV and 15%). On the 26 reactions by which the slabs' methods were checked, the mean absolute error was 0.72 eV (21% of the mean size) in ωB97M-V, 0.85 (25%) in ωB97M(2) and 0.32 (9.4%) in CCSD(T). On the 3 that burn ligands, the mean absolute error was 1.68 eV (2.7% of the mean size) in ωB97M-V, 1.68 (2.7%) in ωB97M(2) and 0.32 (2.1%) in CCSD(T) (on the 1 that gave a value). No scored case had Rh or Ir.", "enthalpy_at_25_°C_eV": {"CCSD(T)": -41.96, "ωB97M-V": -42.83, "ωB97M(2)": -42.82}}}, "doses": [{"dose": "Mo(N(CH3)2)4", "sum": "Mo(N(CH3)2)4(g) → Mo(s) + 12 H2(g) + 2 N2(g) + 8 C*", "steps": [{"step": "Mo(N(CH3)2)4(g) → Mo(N(CH3)2)4*", "rev-vdW-DF2": [-4.31, 0.0, 3.7, 3.6, 3.6], "r²SCAN+rVV10": [-4.8, 0.0, 3.7, 3.6, 3.6], "optB88-vdW": [-4.26, 0.0, 3.7, 3.6, 3.6], "RPBE": [-0.95, 0.0, 3.7, 2.9, 1.7]}, {"step": "Mo(N(CH3)2)4* → Mo(N(CH3)2)3* + N(CH3)2*", "note": "Its lowest proposed path had no saddle. Any further barrier is the height of a pose on that path over the lowest one.", "rev-vdW-DF2": [-2.25, 0.08, 11.8, 12.0, 12.0], "r²SCAN+rVV10": [-2.41, 0.04, 12.2, 12.3, 12.3], "optB88-vdW": [-2.2, 0.1, 11.6, 11.8, 11.9], "RPBE": [-2.38, 0.15, 11.1, 11.4, 11.5], "log10_prefactor": 12.7}, {"step": "Mo(N(CH3)2)3* → Mo(N(CH3)2)2* + N(CH3)2*", "rev-vdW-DF2": [-1.23, 0.03, 12.6, 12.7, 12.7], "r²SCAN+rVV10": [-1.22, 0.02, 12.6, 12.7, 12.7], "optB88-vdW": [-1.25, 0.02, 12.7, 12.7, 12.7], "RPBE": [-1.6, 0.0, 13.0, 13.1, 13.1], "bonds_at_the_saddle": "Mo–N 2.71 Å", "log10_prefactor": 12.9}, {"step": "Mo(N(CH3)2)2* → Mo(N(CH3)2)* + N(CH3)2*", "rev-vdW-DF2": [-0.42, 0.38, 8.5, 9.2, 9.7], "r²SCAN+rVV10": [-0.48, 0.39, 8.4, 9.2, 9.7], "optB88-vdW": [-0.43, 0.37, 8.6, 9.3, 9.8], "RPBE": [-0.8, 0.37, 8.6, 9.3, 9.8], "bonds_at_the_saddle": "Mo–N 2.56 Å", "log10_prefactor": 12.6}, {"step": "Mo(N(CH3)2)* → Mo* + N(CH3)2*", "rev-vdW-DF2": [-0.37, 0.35, 9.1, 9.7, 10.2], "r²SCAN+rVV10": [-0.36, 0.35, 9.0, 9.7, 10.1], "optB88-vdW": [-0.38, 0.35, 9.0, 9.7, 10.2], "RPBE": [-0.37, 0.43, 8.3, 9.0, 9.6], "bonds_at_the_saddle": "Mo–N 2.53 Å", "log10_prefactor": 12.8}, {"step": "N(CH3)2* → CH3NCH2* + H*", "times": "4", "rev-vdW-DF2": [-0.34, 0.49, 8.8, 9.5, 10.0], "r²SCAN+rVV10": [-0.45, 0.48, 9.0, 9.6, 10.1], "optB88-vdW": [-0.24, 0.56, 8.0, 8.9, 9.5], "RPBE": [-0.16, 0.57, 7.9, 8.8, 9.4], "bonds_at_the_saddle": "C–H 1.56 Å", "log10_prefactor": 13.8}, {"step": "CH3NCH2* → CH3NCH* + H*", "times": "4", "rev-vdW-DF2": [-0.47, 0.46, 9.3, 10.0, 10.5], "r²SCAN+rVV10": [-0.57, 0.52, 8.7, 9.5, 10.1], "optB88-vdW": [-0.45, 0.49, 9.1, 9.8, 10.3], "RPBE": [-0.41, 0.46, 9.4, 10.1, 10.6], "bonds_at_the_saddle": "C–H 1.51 Å", "log10_prefactor": 14.1}, {"step": "CH3NCH* → CH3NC* + H*", "times": "4", "rev-vdW-DF2": [-0.43, 0.51, 9.2, 9.9, 10.5], "r²SCAN+rVV10": [-0.47, 0.58, 8.6, 9.4, 10.0], "optB88-vdW": [-0.44, 0.56, 8.7, 9.5, 10.1], "RPBE": [-0.43, 0.58, 8.5, 9.3, 10.0], "bonds_at_the_saddle": "C–H 1.48 Å", "log10_prefactor": 14.4}, {"step": "CH3NC* → CH3N* + C*", "times": "4", "rev-vdW-DF2": [-0.62, 0.8, 4.9, 6.3, 7.3], "r²SCAN+rVV10": [-0.72, 0.84, 4.5, 6.0, 7.1], "optB88-vdW": [-0.63, 0.8, 4.9, 6.3, 7.3], "RPBE": [-0.6, 0.84, 4.5, 6.0, 7.1], "bonds_at_the_saddle": "C–N 1.98 Å", "log10_prefactor": 13.4}, {"step": "CH3N* → CH2N* + H*", "times": "4", "rev-vdW-DF2": [-0.59, 0.46, 8.6, 9.2, 9.7], "r²SCAN+rVV10": [-0.7, 0.48, 8.4, 9.1, 9.5], "optB88-vdW": [-0.48, 0.54, 7.8, 8.5, 9.1], "RPBE": [-0.28, 0.62, 6.9, 7.8, 8.4], "bonds_at_the_saddle": "C–H 1.59 Å", "log10_prefactor": 13.3}, {"step": "CH2N* → HCN* + H*", "times": "4", "rev-vdW-DF2": [-0.39, 0.65, 7.8, 8.8, 9.5], "r²SCAN+rVV10": [-0.5, 0.7, 7.2, 8.3, 9.1], "optB88-vdW": [-0.4, 0.72, 7.1, 8.2, 9.0], "RPBE": [-0.55, 0.71, 7.2, 8.3, 9.1], "bonds_at_the_saddle": "C–H 1.57 Å", "log10_prefactor": 14.5}, {"step": "HCN* → CN* + H*", "times": "4", "rev-vdW-DF2": [-0.42, 0.55, 9.0, 9.8, 10.3], "r²SCAN+rVV10": [-0.51, 0.55, 9.0, 9.8, 10.3], "optB88-vdW": [-0.43, 0.61, 8.3, 9.2, 9.9], "RPBE": [-0.35, 0.68, 7.5, 8.6, 9.3], "bonds_at_the_saddle": "C–H 1.46 Å", "log10_prefactor": 14.6}, {"step": "CN* → C* + N*", "times": "4", "rev-vdW-DF2": [-0.22, 1.1, 1.3, 3.3, 4.7], "r²SCAN+rVV10": [-0.23, 1.22, 0.1, 2.3, 3.9], "optB88-vdW": [-0.23, 1.1, 1.4, 3.4, 4.8], "RPBE": [-0.24, 1.14, 1.0, 3.0, 4.5], "bonds_at_the_saddle": "C–N 2.05 Å", "log10_prefactor": 13.0}, {"step": "2 H* → H2*", "times": "12", "rev-vdW-DF2": [1.09, 1.13, 1.6, 3.8, 5.3], "r²SCAN+rVV10": [1.22, 1.23, 0.1, 2.6, 4.3], "optB88-vdW": [1.1, 1.15, 1.4, 3.6, 5.1], "RPBE": [1.1, 1.13, 1.5, 3.7, 5.2], "bonds_at_the_saddle": "H–H 1.11 Å", "log10_prefactor": 13.7}, {"step": "H2* → H2(g)", "times": "12", "rev-vdW-DF2": [0.44, 0.44, 10.3, 11.0, 11.5], "r²SCAN+rVV10": [0.57, 0.57, 8.9, 9.9, 10.5], "optB88-vdW": [0.41, 0.41, 10.6, 11.3, 11.8], "RPBE": [0.27, 0.27, 12.1, 12.5, 12.8], "log10_prefactor": 14.9}, {"step": "2 N* → N2*", "times": "2", "rev-vdW-DF2": [1.49, 1.7, -5.1, -2.0, 0.3], "r²SCAN+rVV10": [1.68, 1.91, -7.3, -3.8, -1.3], "optB88-vdW": [1.53, 1.74, -5.5, -2.3, 0.0], "RPBE": [1.61, 1.84, -6.6, -3.2, -0.8], "bonds_at_the_saddle": "N–N 1.72 Å", "log10_prefactor": 13.0}, {"step": "N2* → N2(g)", "times": "2", "rev-vdW-DF2": [1.91, 1.91, -3.3, 0.2, 2.6], "r²SCAN+rVV10": [2.03, 2.03, -4.6, -0.9, 1.7], "optB88-vdW": [1.79, 1.79, -2.1, 1.2, 3.5], "RPBE": [0.99, 0.99, 6.4, 8.2, 9.5], "log10_prefactor": 17.0}, {"step": "Mo* → Mo(s)", "reaction_energy_eV": {"rev-vdW-DF2": -0.52, "r²SCAN+rVV10": -0.58, "optB88-vdW": -0.5, "RPBE": -0.5}}]}, {"dose": "O3", "sum": "16/3 O3(g) + 8 C* → 8 CO2(g)", "steps": [{"step": "O3(g) → 3 O*", "times": "16/3", "note": "No minimum was found for O3*, whose pieces stand for it.", "rev-vdW-DF2": [-14.05, 0.0, 5.1, 5.0, 5.0], "r²SCAN+rVV10": [-15.09, 0.0, 5.1, 5.0, 5.0], "optB88-vdW": [-14.18, 0.0, 5.1, 5.0, 5.0], "RPBE": [-12.84, 0.0, 5.1, 5.0, 5.0]}, {"step": "C* + O* → CO*", "times": "8", "rev-vdW-DF2": [1.35, 1.9, -6.9, -3.4, -0.9], "r²SCAN+rVV10": [1.5, 2.06, -8.6, -4.8, -2.1], "optB88-vdW": [1.36, 1.9, -6.9, -3.4, -0.9], "RPBE": [1.21, 1.83, -6.2, -2.8, -0.4], "bonds_at_the_saddle": "C–O 1.81 Å", "log10_prefactor": 13.3}, {"step": "CO* + O* → CO2*", "times": "8", "rev-vdW-DF2": [1.21, 1.62, -5.1, -2.0, 0.1], "r²SCAN+rVV10": [1.28, 1.73, -6.2, -3.0, -0.7], "optB88-vdW": [1.2, 1.6, -4.9, -1.9, 0.2], "RPBE": [1.24, 1.69, -5.8, -2.6, -0.4], "bonds_at_the_saddle": "C–O 1.65 Å", "log10_prefactor": 12.2}, {"step": "CO2* → CO2(g)", "times": "8", "rev-vdW-DF2": [2.07, 2.07, -5.6, -1.8, 0.9], "r²SCAN+rVV10": [2.34, 2.34, -8.4, -4.1, -1.1], "optB88-vdW": [2.05, 2.05, -5.3, -1.5, 1.1], "RPBE": [1.08, 1.08, 5.0, 7.0, 8.3], "log10_prefactor": 16.5}]}]}, "competing_reactions": {"fastest_steps_of_each_reactant_and_ligand": {"Mo(N(CH3)2)4*": [{"step": "Mo(N(CH3)2)4* → Mo(N(CH3)2)3* + N(CH3)2*", "values": "as above"}, {"step": "Mo(N(CH3)2)4* → Mo(CH3NCH2)(N(CH3)2)3* + H*", "rev-vdW-DF2": [-0.79, 0.48, 9.2, 9.8, 10.4], "r²SCAN+rVV10": [-0.91, 0.54, 8.6, 9.4, 10.0], "optB88-vdW": [-0.81, 0.52, 8.8, 9.5, 10.1], "RPBE": [-1.17, 0.57, 8.2, 9.1, 9.7], "bonds_at_the_saddle": "C–H 1.45 Å", "log10_prefactor": 14.1}, {"step": "Mo(N(CH3)2)4* + O* → Mo(CH3NCH2)(N(CH3)2)3* + OH*", "rev-vdW-DF2": [-0.01, 0.99, 4.0, 5.7, 6.9], "r²SCAN+rVV10": [-0.05, 1.08, 3.0, 4.9, 6.2], "optB88-vdW": [-0.03, 0.95, 4.4, 6.1, 7.2], "RPBE": [-0.51, 0.64, 7.8, 8.8, 9.6], "bonds_at_the_saddle": "C–H 1.49 Å, H–O 1.17 Å", "log10_prefactor": 14.4}, {"step": "Mo(N(CH3)2)4* → Mo(N(CH3)2)4(g)", "rev-vdW-DF2": [4.31, 4.31, -23.7, -15.8, -10.2], "r²SCAN+rVV10": [4.8, 4.8, -28.9, -20.0, -13.8], "optB88-vdW": [4.26, 4.26, -23.2, -15.3, -9.8], "RPBE": [0.95, 0.95, 12.1, 13.1, 13.1], "log10_prefactor": 22.2}], "N(CH3)2*": [{"step": "N(CH3)2* → CH3NCH2* + H*", "values": "as above"}]}, "the_precursor_alone": {"about": "One dose and purge of the precursor on the clean face at 400 °C, in rev-vdW-DF2's simulation.", "gases_given_off_less_taken_up_per_nm2": {"H2(g)": 13, "N2(g)": 1.8, "Mo(N(CH3)2)4(g)": -1.1, "CH3NCH2(g)": 0.16}, "left_on_each_nm2": {"C*": 6.6, "C2*": 1.0, "N*": 0.73}, "one_of_its_routes": "Mo(N(CH3)2)4(g) → Mo(s) + 12 H2(g) + 2 N2(g) + 8 C*", "steps": [{"step": "Mo(N(CH3)2)4(g) → Mo(N(CH3)2)4*", "values": "as above"}, {"step": "Mo(N(CH3)2)4* → Mo(N(CH3)2)3* + N(CH3)2*", "values": "as above"}, {"step": "Mo(N(CH3)2)3* → Mo(N(CH3)2)2* + N(CH3)2*", "values": "as above"}, {"step": "Mo(N(CH3)2)2* → Mo(N(CH3)2)* + N(CH3)2*", "values": "as above"}, {"step": "Mo(N(CH3)2)* → Mo* + N(CH3)2*", "values": "as above"}, {"step": "N(CH3)2* → CH3NCH2* + H*", "times": "4", "values": "as above"}, {"step": "CH3NCH2* → CH3NCH* + H*", "times": "4", "values": "as above"}, {"step": "CH3NCH* → CH3NC* + H*", "times": "4", "values": "as above"}, {"step": "CH3NC* → CH3N* + C*", "times": "4", "values": "as above"}, {"step": "CH3N* → CH2N* + H*", "times": "4", "values": "as above"}, {"step": "CH2N* → HCN* + H*", "times": "4", "values": "as above"}, {"step": "HCN* → CN* + H*", "times": "4", "values": "as above"}, {"step": "CN* → C* + N*", "times": "4", "values": "as above"}, {"step": "2 H* → H2*", "times": "12", "values": "as above"}, {"step": "H2* → H2(g)", "times": "12", "values": "as above"}, {"step": "2 N* → N2*", "times": "2", "values": "as above"}, {"step": "N2* → N2(g)", "times": "2", "values": "as above"}, {"step": "Mo* → Mo(s)", "values": "as above"}]}, "by_thermodynamics": {"about": "Each reactant's most favourable overall reaction by itself or with the film, whatever its rate, among the calculated solids and this network's gases, by rev-vdW-DF2's free energy at 300 °C.", "Mo(N(CH3)2)4": {"reaction": "23 Mo(s) + Mo(N(CH3)2)4(g) → 8 Mo2C(s) + 4 Mo2N(s) + 12 H2(g)", "electronic energy, and free energy at 200, 300 and 400 °C with each gas at 1 bar, in eV": {"rev-vdW-DF2": [-6.61, -15.47, -16.73, -18.03], "r²SCAN+rVV10": [-4.98, -13.84, -15.09, -16.4], "optB88-vdW": [-6.14, -14.99, -16.25, -17.55], "RPBE": [-2.38, -11.24, -12.49, -13.79]}, "agreement": "The functionals agree on the sign at 300 °C, where they differ by up to 4.24 eV, or 28% of its mean size."}, "O3": {"reaction": "3/2 Mo(s) + O3(g) → 3/2 MoO2(s)", "electronic energy, and free energy at 200, 300 and 400 °C with each gas at 1 bar, in eV": {"rev-vdW-DF2": [-10.72, -9.65, -9.43, -9.23], "r²SCAN+rVV10": [-11.53, -10.45, -10.24, -10.03], "optB88-vdW": [-11.21, -10.13, -9.92, -9.71], "RPBE": [-9.26, -8.18, -7.97, -7.76]}, "agreement": "The functionals agree on the sign at 300 °C, where they differ by up to 2.27 eV, or 24% of its mean size."}}, "decomposition_in_the_gas": {"method": "Single points in Gaussian bases in our DFT code, on PBE0-D3(BJ) structures, for the single steps that a search with the learned potential OrbMol-v2 found likeliest. Saddles have transition-state theory's rates, and bonds that break without one a ceiling, from rejoining at every collision. The rates are for 10 Pa of the vapour in 100 Pa of N2, and are forward ones alone, so less is lost where the products rejoin. Surfaces, chains and routes of several steps aren't counted, and can be far faster. Against 5 measured rates of silanes' and aluminium alkyls' eliminations at high pressure, the rates were off by a mean factor of 18.1 in ωB97M-V, 19.8 in PBE0-D3(BJ) and 86.0 in r²SCAN-D4. As free-energy barriers, in ωB97M-V, 8 differences between them of over 0.2 eV (0.68 on average) were 29% off, and 100% had the right sign. So ωB97M-V missed our pass mark (tenfold, with differences under 50% off and 85% right in sign). No transition metal's rate was checked, nor the slowing at low pressure. These rates aren't in the simulation.", "Mo(N(CH3)2)4": {"fastest_at_400_°C": "Mo(N(CH3)2)4 → Mo(N(CH3)2)3(CH3N) + CH3", "log10 of a ceiling on the calculated channels' forward rate per second at 200, 300 and 400 °C": {"ωB97M-V": [-1.0, 2.5, 5.1], "PBE0-D3(BJ)": [0.7, 4.1, 6.2], "r²SCAN-D4": [4.8, 6.6, 6.8], "ωB97M(2)": [0.7, 4.1, 6.2]}}, "O3": {"fastest_at_400_°C": "O3 → O2 + O", "log10 of a ceiling on the calculated channels' forward rate per second at 200, 300 and 400 °C": {"ωB97M-V": [0.5, 1.8, 2.7], "PBE0-D3(BJ)": [0.5, 1.8, 2.7], "r²SCAN-D4": [-1.4, 0.2, 1.4], "ωB97M(2)": [0.3, 1.6, 2.5], "CCSD(T)": [-1.6, 0.1, 1.3]}}}}, "simulated_growth": {"about": "Simulated every 25 °C. Growth is the metal's atoms a nm² in the last cycle, and counts from 0.15. It's unlimited, as in chemical vapour deposition, if it's over 30 or if a dose of the precursor by itself still deposits over a quarter as much after 200 to 1,900 s of it, on the shared steps, which lack any traps or routes that this cycle's add. That deposit may then still be changing, by tenfold or more. What one reactant deposits otherwise is named at about that share, and etching is a net loss of the metal. Such rates assume an endless supply of gas. Self-limited growth needn't be saturated, since the cycle may clear the residues that stop a reactant by itself. A window is where growth is self-limited, the metal's share of the deposit is within 9 at.% of the film's, the precursor doesn't go on depositing with its residues, and no foreign solid is named. One is named only if it's favoured at the end of every dose (in unlimited growth, of the precursor's), among the elements and the incomplete set of compounds, nearly all binary, that were calculated. The face also has to hold over one atom a nm² of each of its foreign elements, even if only in whole ligands, so a solid may be favoured within a window too. Of several, the one that gains most for each of its atoms is named, though another may be more stable. All four functionals put every checked deposition from a halide, a carbonyl or RuO4 too far uphill, by about half of its enthalpy's mean size, so a lack of growth, or etching, may be false even where they agree.", "doubt": "With O2 or O3 alone, all 12 checked published processes of Co, Cu, Ni and W gave oxides, which can't grow in these cycles, so the growth of metallic Mo is probably false. In the model all sites are alike, and each fragment and top has the best place that was found, so on this face every site can act as the step's edge, and the terraces have no paths of their own. The precursor's carbon has no sink in the model's main runs, so any that stays shuts the face, and limits the growth by assumption. A lack of deposition by the precursor alone, or a window's upper end, is therefore no sign that it's stable. In the other limit, if its carbon can also become graphite with no barrier, which may be too easy, the precursor alone first goes on depositing at 300 °C in rev-vdW-DF2. Only bare C atoms and chains become graphite, so any other fragments can jam the face, and delay that by over 100 K. Near or below the simulated amounts of C* and O*, DFT's layers rebuild the face or react, so their saturation is unsure, and a real face may go on reacting. Whether rev-vdW-DF2 has a window rests on which adsorbates are assumed to crowd each other.", "rev-vdW-DF2": {"outcomes": {"50 to 325 °C": "no growth of Mo, with solid MoO2 favoured", "350 to 650 °C": "self-limited growth"}, "°C": [100, 150, 200, 250, 300, 350, 400], "Mo in a cycle": [0, 0, 0, 0, 0, 1.2, 1.7], "Mo from the precursor alone, with no sink for its carbon": [0, 0, 0, 0, 0.0058, 0, 0], "Mo from the precursor alone, if its residues can form solids, and its carbon graphite, with no barrier": [0, 0, 0, 0.085, 0.35, 1.7, 6.3], "C left in broken ligands by its first dose": [8.8, 8.4, 7.7, 7.0, 6.6, 7.2, 8.6], "at_325_°C_where_the_cycles_give_no_growth": {"left_on_each_nm2": {"O*": 22, "MoO(N(CH3)2)*": 2.8}, "most_limiting_step": "The face is still slowly filling with C, of which the doses remove less than they bring."}}, "r²SCAN+rVV10": {"outcomes": {"50 to 325 °C": "no growth of Mo, with solid MoO2 favoured", "350 to 375 °C": "self-limited growth, with solid MoO2 favoured", "400 to 650 °C": "self-limited growth"}, "°C": [100, 150, 200, 250, 300, 350, 400], "Mo in a cycle": [0, 0, 0, 0, 0, 0.56, 1.6], "Mo from the precursor alone, with no sink for its carbon": [0, 0, 0, 0, 0, 0, 0], "Mo from the precursor alone, if its residues can form solids, and its carbon graphite, with no barrier": [0, 0, 0.0085, 0.013, 0.19, 0.8, 3.7], "C left in broken ligands by its first dose": [9.2, 9.1, 8.7, 7.8, 7.3, 6.9, 8.0], "at_325_°C_where_the_cycles_give_no_growth": {"left_on_each_nm2": {"O*": 22, "MoO(N(CH3)2)*": 2.6, "NO*": 0.35, "N*": 0.3}, "most_limiting_step": "The face is still slowly filling with C, of which the doses remove less than they bring."}}, "optB88-vdW": {"outcomes": {"50 to 325 °C": "no growth of Mo, with solid MoO2 favoured", "350 °C": "self-limited growth, with solid MoO2 favoured", "375 to 650 °C": "self-limited growth"}, "°C": [100, 150, 200, 250, 300, 350, 400], "Mo in a cycle": [0, 0, 0, 0, 0, 0.84, 1.7], "Mo from the precursor alone, with no sink for its carbon": [0, 0, 0, 0, 0.016, 0.0066, 0], "Mo from the precursor alone, if its residues can form solids, and its carbon graphite, with no barrier": [0, 0.0097, 0, 0.044, 0.21, 1.2, 5.7], "C left in broken ligands by its first dose": [8.6, 8.3, 7.6, 6.7, 6.5, 6.7, 8.0], "at_325_°C_where_the_cycles_give_no_growth": {"left_on_each_nm2": {"O*": 22, "MoO(N(CH3)2)*": 2.8, "N*": 0.097}, "most_limiting_step": "The face is still slowly filling with C, of which the doses remove less than they bring."}}, "RPBE": {"outcomes": {"50 to 525 °C": "no growth of Mo, with solid Mo4O11 favoured", "550 °C": "self-limited growth, with solid Mo4O11 favoured", "575 to 650 °C": "etching"}, "°C": [100, 150, 200, 250, 300, 350, 400], "Mo in a cycle": [0, 0, 0, 0, 0, 0, 0], "Mo from the precursor alone, with no sink for its carbon": [0, 0, 0, 0, 0, 0, 0], "Mo from the precursor alone, if its residues can form solids, and its carbon graphite, with no barrier": [0, 0, 0, 0, 0, 0, 0], "C left in broken ligands by its first dose": [5.4, 5.2, 4.9, 4.8, 4.6, 4.5, 4.4], "at_400_°C_where_the_cycles_give_no_growth": {"left_on_each_nm2": {"O*": 22, "N*": 5.0, "MoO(N(CH3)2)*": 0.18}, "most_limiting_step": "Mo(N(CH3)2)* → Mo* + N(CH3)2*, in the dose and purge of Mo(N(CH3)2)4. Its barrier on the bare face is 0.43 eV. Made ten times faster both ways, it raises the growth a few cycles later from 1.3e-06 to 8.7e-06, the most of 42 tried that pile up no residue. Over the last 20 of 200 more cycles the mean growth is 1.5e-05 with that haste, and 2.2e-06 without. It makes a bare adatom, which real growth may not need."}}, "rev-vdW-DF2, if every adsorbate crowds every other": {"50 °C": "no growth of Mo, with solid MoO2 favoured; the precursor by itself deposits more if its residues can form Mo2C", "75 to 100 °C": "no growth of Mo, with solid C favoured; the precursor by itself deposits more if its residues can form Mo2C", "125 °C": "no growth of Mo, with solid C favoured; the precursor by itself deposits more if its residues can form MoC", "150 to 225 °C": "no growth of Mo, with solid C favoured; the precursor by itself deposits more if its residues can form Mo2C", "250 °C": "no growth of Mo, with solid MoO2 favoured; the precursor by itself deposits more if its residues can form Mo2C", "275 to 650 °C": "no growth of Mo, with solid MoO2 favoured; the precursor by itself deposits more if its residues can form MoC"}}, "one_simulated_cycle": {"about": "Cycle 11 of rev-vdW-DF2's simulation at 375 °C, on each nm². Only the largest amounts are given.", "doses": [{"dose": "Mo(N(CH3)2)4", "gases_given_off_less_taken_up": {"H2(g)": 18, "N2(g)": 2.9, "CO2(g)": 2.9, "CO(g)": 2.6, "Mo(N(CH3)2)4(g)": -1.5, "CH3NCH2(g)": 0.2}, "left_after_its_purge": {"O*": 13, "C*": 5.2, "N*": 2.7, "C2*": 0.52, "MoO2*": 0.19}}, {"dose": "O3", "gases_given_off_less_taken_up": {"O2(g)": 22000000, "O3(g)": -15000000, "CO2(g)": 6.2}, "left_after_its_purge": {"O*": 21, "N*": 2.7, "MoO3*": 0.19}}]}, "simulated_window_up_to_400_°C": {"rev-vdW-DF2": "350 to 400 °C", "r²SCAN+rVV10": "400 °C", "optB88-vdW": "375 to 400 °C", "RPBE": "none", "agreement": "The functionals disagree on whether there is one.", "rev-vdW-DF2, if every adsorbate crowds every other": "none", "what the precursor's own deposition leaves of each window if its carbon can also become graphite with no barrier": {"rev-vdW-DF2": "none", "r²SCAN+rVV10": "none", "optB88-vdW": "none"}, "caveat": "Within rev-vdW-DF2's window, a long dose of the precursor by itself favours solid MoC. It might go on decomposing on that solid, which the model can't show, so a real window may end far lower.", "solids_within_a_cycle": "At 375 °C rev-vdW-DF2 favours solid MoC after Mo(N(CH3)2)4, by 0.31 eV an atom; and MoO2 after O3, by 1.68 eV an atom. The model keeps such atoms on top, for another dose to remove, so a real film may be less pure, or that solid.", "self-limited growth, without the window's other conditions": {"rev-vdW-DF2": "350 to 400 °C", "r²SCAN+rVV10": "350 to 400 °C", "optB88-vdW": "350 to 400 °C", "RPBE": "none"}}}